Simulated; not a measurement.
{"formula": "EuCu2", "space_group": "Imma", "property": "electric field gradients and quadrupole couplings", "method": {"name": "r²SCAN", "program": "dft", "known_error": "In our tests on 74 crystals, none a known magnet or with a U, 83 quadrupole couplings lay typically 10% from the measured ones, but small ones can be far off, and in four salts with nearly degenerate d orbitals Fe's Mössbauer splittings were mostly 1.6 to 3 times too large."}, "notes": ["The gradients are for atoms at rest. Vzz is the tensor's principal value of largest size. A coupling is the size of eQVzz/h, for the isotope's tabulated quadrupole moment Q (Stone, IAEA, INDC(NDS)-0833, 2021).", "Spin–orbit coupling is left out, which can move the gradients at and beside Eu. In our tests it moved some heavy elements' by next to nothing, and Bi's in Bi₂Se₃ by over half.", "We haven't compared a gradient at Eu with measurement, so the known error doesn't cover it.", "The gradients are those of the magnetic state, whose order, uneven filling of the orbitals or slight distortion can give a site a gradient or an asymmetry that the structure's symmetry forbids. Where it makes a site's atoms differ, the largest is given. An NQR line leaves out the hyperfine field of that order, which would split it.", "The remaining notes are on the crystal's structure and ground state.", "r²SCAN puts Eu's filled 4f levels too high, which narrows the gap of a compound of divalent Eu or closes it, and its volume can be 5% too small.", "r²SCAN can choose the wrong magnetic order in a metal."], "caution": "Some of these results are doubtful; see the notes after them.", "values": {"sites": {"Eu": {"Vzz_1e21_V_per_m2": -2.84, "asymmetry": 0.19, "isotope": "151Eu", "quadrupole_coupling_size_MHz": 62.0, "highest_NQR_line_MHz": 18.5}, "Cu": {"Vzz_1e21_V_per_m2": 2.77, "asymmetry": 0.32, "Vzz_axis": "at 75° to its shortest bond (to Cu)", "isotope": "63Cu", "quadrupole_coupling_size_MHz": 14.7, "highest_NQR_line_MHz": 7.5}}}, "structure": {"cell": {"a": 4.38, "b": 7.109, "c": 7.352}, "sites": [["Eu", "4e", 0, 0.25, 0.0485], ["Cu", "8h", 0, 0.0634, 0.6634]], "relaxed_in": "r²SCAN", "starting_structure": "a calculated one from the Materials Project"}, "ground_state": {"method": "r²SCAN", "program": "dft", "energy_above_hull_meV_per_atom": 2, "magnetic_order": "ferromagnetic"}, "notes_on_the_results": {"notes": ["By Löwdin's projections, Cu's d orbitals hold 9.76 electrons, and dxy + dx²−y² − (dxz + dyz)/2 − dz² is 0.00, with z along the axis of Vzz. These counts move charge from anions to cations, so they compare only between sites with like neighbours, and to about 0.03 electron. A positive imbalance makes Vzz more positive, but uneven p orbitals, which aren't counted, often outweigh it.", "At Eu, a coarser mesh of k-points may change the gradient by up to a quarter, or by 0.04 × 10²¹ V/m² where it is small."]}, "run_times": {"this_property": ["r²SCAN single point with electric field gradients, 2 runs (6 atoms, spin-polarised): 1.7 min (2,048 k-points) and 2.7 min (4,000 k-points) on 16 vCPUs (AMD EPYC).", "r²SCAN single point (6 atoms, 768 k-points, spin-polarised): 2.7 min on 4 vCPUs (AMD EPYC).", "Together these used 81 vCPU-minutes."]}}